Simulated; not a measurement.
{"material": "amorphous Al₆₈Y₂₇Sr₅ oxide", "family": "amorphous high-κ oxides", "design": {"base": "Al", "second": "Sr", "second_percent": 5, "third": "Y", "third_percent": 27, "fourth": null, "fourth_percent": 0, "nitrogen": 0}, "nominal_atomic_percent": {"Al": 27.47, "O": 59.6, "Sr": 2.02, "Y": 10.91}, "method": "One cell of this glass, which learned potentials quenched from the melt and DFT then relaxed. One cell's values scatter about the glass's. Springs kept the hot anions from pairing. So fast a quench leaves more disorder than a real glass has, and the composition may really crystallise or unmix. VASP then calculated the cells in r²SCAN+rVV10 at one k-point, without spin. A cell counts as relaxed if no force is over 0.15 eV/Å. A learned potential proposes how the ions follow a strain or a field, and directions in which it slides are pinned. That can leave one cell's modulus a fifth too high. The moduli are Voigt's averages, an upper bound. Neighbours are counted within 1.32 times the cation's usual distance to its three nearest anions, and their means are over the cations. The mean bond length averages each kind of bond's median. The formation energy is from the elements' crystals and molecules, whose runs had their own cutoff and k-meshes, with no correction. The electrons' responses are plain r²SCAN's. The spectrum is of independent electrons on a finer mesh, with the empty bands raised by HSE06's shift. Tauc's line is fitted where α is 30,000 to 200,000 per cm, and no gap is given where it ends well below the cells' lowest transitions. The index is at 633 nm, from ε∞ in a finite field, with that spectrum's dispersion.", "check_against_measurements": {"summary": "Against measurements on dense films and bulk glasses of oxides and oxynitrides, this method's mean error, and its root-mean-square error in a change, were: density 1% low and 5% (45 cases); Young's modulus 18% low and 21% (29 cases); index 1% high and 3% (34 cases); dielectric constant κ 3% low and 37% (76 cases); Tauc gap 13% low and 23% (31 cases, and 1 with no value). Over amorphous materials of all sorts, they were 1% high and 2% for 50 bond lengths, and 1% high and 13% for 53 coordination numbers. No formation energy or thermal conductivity was compared.", "properties": {"density": {"bar": "met", "least_change_taken_as_resolved": "12%"}, "Young's modulus": {"bar": "missed, with an error in a change of 21% (23% among films), against a bar of 11% and 64% for predicting no change", "least_change_taken_as_resolved": "26%"}, "refractive index": {"bar": "missed, with an error in a change of 4.1% among films, against a bar of 3.5% and 19% for predicting no change", "least_change_taken_as_resolved": "7%"}, "dielectric constant κ": {"bar": "missed, with an error in a change of 37% (45% among films), against a bar of 15% and 90% for predicting no change", "least_change_taken_as_resolved": "57%"}, "Tauc gap": {"bar": "missed, with an error in a change of 23%, against a bar of 9% and 39% for predicting no change", "least_change_taken_as_resolved": "26%"}, "mean bond length": {"bar": "missed, with an error in a change of 2.7% among films, against a bar of 2% and 22% for predicting no change", "least_change_taken_as_resolved": "4%"}, "mean coordination number": {"bar": "missed, with an error in a change of 13% (15% among films), against a bar of 10% and 69% for predicting no change", "least_change_taken_as_resolved": "17%"}}}, "atoms_in_the_cell": {"Al": 27, "O": 59, "Sr": 2, "Y": 11}, "density_g_per_cm3": 3.983, "youngs_modulus_gpa": 150.965, "mean_coordination": 5.25, "mean_bond_length_angstrom": 2.034, "formation_energy_ev_per_atom": -3.425, "static_dielectric_constant": 11.282, "refractive_index": 1.785, "tauc_gap_ev": 5.763, "bulk_modulus_gpa": 118.126, "shear_modulus_gpa": 58.65, "electronic_dielectric_constant": 3.124, "hse06_gap_between_levels_at_gamma_ev": 5.426, "failures": [], "structure_from_the_learned_potential": {"cubic_cell_side_angstrom": 10.588, "positions_angstrom": {"Al": [[9.336, 3.408, 5.197], [8.048, 6.375, 5.818], [9.286, 9.828, 9.025], [3.259, 1.343, 3.975], [0.969, 9.419, 3.833], [1.627, 10.333, 8.853], [2.246, 0.005, 1.371], [6.216, 0.232, 9.243], [7.667, 5.373, 8.554], [10.444, 1.739, 0.498], [1.939, 3.174, 1.739], [9.104, 9.442, 6.298], [5.151, 4.602, 9.314], [2.87, 5.59, 8.191], [1.563, 7.958, 6.307], [9.674, 4.472, 10.405], [0.094, 5.179, 3.6], [8.642, 7.021, 0.419], [6.371, 4.095, 4.782], [0.518, 7.27, 8.981], [7.79, 1.457, 0.468], [0.029, 4.937, 6.991], [8.711, 9.532, 1.604], [6.849, 7.969, 8.475], [7.915, 4.025, 2.299], [3.667, 7.854, 3.721], [9.14, 7.845, 3.541]], "O": [[1.455, 9.231, 2.101], [2.382, 1.152, 7.883], [9.666, 0.275, 7.445], [3.107, 3.108, 0.42], [4.75, 1.069, 4.92], [5.733, 0.827, 7.712], [7.496, 2.366, 1.954], [1.371, 4.623, 8.118], [2.572, 2.446, 5.477], [5.011, 8.427, 4.663], [0.488, 3.531, 0.4], [7.129, 6.501, 7.304], [8.626, 7.869, 5.212], [7.863, 10.384, 5.42], [6.778, 5.841, 4.778], [0.709, 4.818, 5.214], [7.146, 10.157, 2.205], [8.46, 5.117, 1.005], [1.254, 1.486, 1.612], [1.879, 0.285, 4.245], [6.259, 4.129, 3.017], [7.966, 0.502, 9.432], [10.187, 2.995, 6.832], [0.291, 6.876, 7.255], [0.235, 9.289, 5.64], [9.188, 4.242, 3.501], [8.844, 8.827, 0.001], [0.515, 1.006, 9.644], [8.283, 8.829, 7.867], [3.996, 6.135, 3.896], [4.884, 4.149, 5.717], [8.91, 2.682, 10.279], [6.642, 3.966, 8.546], [3.775, 3.869, 8.427], [10.479, 6.83, 3.193], [2.205, 6.834, 9.432], [9.242, 0.647, 1.234], [4.616, 6.188, 8.642], [9.27, 4.687, 8.665], [5.466, 8.429, 7.382], [5.395, 4.626, 0.435], [8.136, 7.639, 2.075], [9.666, 9.503, 3.195], [5.946, 1.193, 0.137], [7.392, 6.726, 9.729], [7.579, 2.878, 5.282], [10.02, 1.905, 4.48], [2.873, 6.502, 6.625], [2.811, 10.02, 10.278], [0.325, 9.032, 9.113], [2.333, 9.091, 7.54], [5.862, 9.153, 9.771], [9.025, 5.02, 6.103], [4.081, 8.044, 1.982], [10.243, 6.424, 10.357], [2.109, 8.119, 4.526], [1.457, 4.669, 2.619], [3.769, 0.522, 2.227], [3.288, 2.911, 3.03]], "Sr": [[1.677, 6.954, 1.381], [5.849, 6.338, 2.202]], "Y": [[8.508, 2.309, 8.015], [4.988, 2.816, 1.524], [5.238, 9.803, 1.379], [8.303, 0.977, 3.675], [5.039, 6.595, 6.065], [0.823, 1.13, 6.03], [4.248, 2.274, 6.84], [1.922, 2.84, 9.234], [5.807, 10.032, 5.847], [2.81, 4.463, 4.607], [3.822, 8.334, 8.913]]}}, "structure_relaxed_by_dft": {"cubic_cell_side_angstrom": 10.561, "positions_angstrom": {"Al": [[9.373, 3.427, 5.201], [8.02, 6.37, 5.805], [9.285, 9.804, 9.014], [3.252, 1.346, 3.971], [0.959, 9.386, 3.821], [1.639, 10.293, 8.839], [2.238, 0.004, 1.37], [6.217, 0.237, 9.207], [7.654, 5.371, 8.517], [10.411, 1.735, 0.483], [1.929, 3.164, 1.73], [9.087, 9.415, 6.288], [5.145, 4.589, 9.293], [2.864, 5.558, 8.165], [1.546, 7.925, 6.284], [9.645, 4.46, 10.371], [0.067, 5.154, 3.57], [8.619, 7.013, 0.422], [6.37, 4.082, 4.792], [0.519, 7.242, 8.971], [7.773, 1.483, 0.432], [10.539, 4.919, 7.037], [8.675, 9.526, 1.609], [6.826, 7.956, 8.449], [7.873, 4.021, 2.28], [3.654, 7.838, 3.697], [9.097, 7.837, 3.537]], "O": [[1.452, 9.198, 2.095], [2.421, 1.127, 7.873], [9.661, 0.257, 7.426], [3.105, 3.081, 0.417], [4.767, 1.083, 4.888], [5.826, 0.879, 7.66], [7.457, 2.371, 1.921], [1.374, 4.591, 8.082], [2.583, 2.431, 5.471], [5.002, 8.406, 4.634], [0.485, 3.521, 0.406], [7.091, 6.498, 7.28], [8.577, 7.874, 5.208], [7.871, 10.39, 5.413], [6.763, 5.836, 4.75], [0.618, 4.711, 5.193], [7.113, 10.148, 2.227], [8.43, 5.11, 0.997], [1.243, 1.479, 1.611], [1.886, 0.271, 4.241], [6.231, 4.098, 3.032], [7.961, 0.496, 9.406], [10.15, 2.966, 6.862], [0.28, 6.85, 7.243], [0.233, 9.243, 5.622], [9.137, 4.216, 3.487], [8.831, 8.817, 0.01], [0.514, 0.974, 9.618], [8.27, 8.804, 7.854], [3.964, 6.114, 3.868], [4.876, 4.154, 5.718], [8.886, 2.694, 10.207], [6.63, 3.958, 8.512], [3.768, 3.855, 8.415], [10.435, 6.813, 3.205], [2.205, 6.793, 9.406], [9.204, 0.664, 1.231], [4.613, 6.171, 8.604], [9.275, 4.742, 8.636], [5.442, 8.431, 7.355], [5.386, 4.612, 0.443], [8.099, 7.634, 2.071], [9.645, 9.488, 3.189], [5.93, 1.204, 0.113], [7.373, 6.717, 9.704], [7.585, 2.875, 5.318], [10.022, 1.903, 4.488], [2.845, 6.449, 6.585], [2.825, 9.991, 10.263], [0.341, 8.997, 9.099], [2.324, 9.054, 7.515], [5.856, 9.134, 9.735], [8.966, 5.005, 6.121], [4.065, 8.027, 1.957], [10.226, 6.417, 10.355], [2.099, 8.084, 4.507], [1.443, 4.655, 2.613], [3.761, 0.53, 2.227], [3.265, 2.91, 3.029]], "Sr": [[1.707, 6.922, 1.381], [5.821, 6.311, 2.207]], "Y": [[8.395, 2.249, 7.893], [4.978, 2.797, 1.538], [5.224, 9.783, 1.363], [8.291, 1.016, 3.672], [5.012, 6.577, 6.035], [0.841, 1.117, 6.035], [4.266, 2.273, 6.825], [1.911, 2.813, 9.205], [5.813, 10.01, 5.808], [2.774, 4.458, 4.624], [3.812, 8.304, 8.892]]}}, "run_times": ["melt and quench on the learned potential PET-MAD-S 1.6 (with VASP's single points, to correct its pressure), 6 runs (99 atoms): 3,984 to 11,022 s each on 4 vCPUs (AMD EPYC, Intel Xeon).", "r²SCAN+rVV10 relaxation in VASP, 6 runs (99 atoms): 216 to 707 s each on 16 vCPUs (AMD EPYC, Intel Xeon).", "r²SCAN response to a field in VASP, 4 runs (99 atoms): 1,323 to 1,941 s each on 16 vCPUs (AMD EPYC).", "r²SCAN+rVV10 force constants in VASP, 4 runs (99 atoms): 408 to 639 s each on 16 vCPUs (AMD EPYC, Intel Xeon).", "r²SCAN+rVV10 elastic constants in VASP, 6 runs (99 atoms): 701 to 1,044 s each on 16 vCPUs (AMD EPYC, Intel Xeon).", "HSE06 levels in VASP, 4 runs (99 atoms): 157 to 180 s each on 16 vCPUs (AMD EPYC, Intel Xeon).", "r²SCAN optical spectrum in VASP, 4 runs (99 atoms): 482 to 807 s each on 16 vCPUs (AMD EPYC)."]}